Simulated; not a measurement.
{"formula": "C15H22O3", "space_group": "P1", "property": "electric field gradients and quadrupole couplings", "method": {"name": "r²SCAN+rVV10", "program": "dft", "known_error": "In our tests on 74 crystals, 83 quadrupole couplings of various elements lay typically 10% from the measured ones, and within 25% four times in five, though small ones can be far off."}, "notes": ["The gradients are for atoms at rest. Vzz is the tensor's principal value of largest size. A coupling is the size of eQVzz/h, for the isotope's tabulated quadrupole moment Q (Stone, IAEA, INDC(NDS)-0833, 2021). A site's number counts its element's sites in the structure's order.", "Our tests had no ²H. Where water or a CH₃, NH₃ or NH₄ group turns, a measured coupling is an average, and can be far smaller.", "The remaining notes are on the crystal's structure and ground state.", "In a crystal of molecules, the gap in r²SCAN+rVV10 was typically 35 to 45% narrower than by G₀W₀ in our tests."], "caution": "Some of these results are doubtful; see the notes after them.", "structure": {"cell": {"a": 6.005, "b": 6.628, "c": 8.562, "alpha": 105.57, "beta": 90.78, "gamma": 90.38}, "sites": [["C", "1a", 0, 0, 0], ["C", "1a", 0.0178, 0.6292, 0.3758], ["C", "1a", 0.06, 0.337, 0.5766], ["C", "1a", 0.1662, 0.4672, 0.7333], ["C", "1a", 0.1951, 0.4644, 0.343], ["C", "1a", 0.2165, 0.3215, 0.4379], ["C", "1a", 0.3421, 0.4517, 0.2149], ["C", "1a", 0.3869, 0.1718, 0.4095], ["C", "1a", 0.431, 0.0256, 0.5136], ["C", "1a", 0.5042, 0.2984, 0.1814], ["C", "1a", 0.5262, 0.1625, 0.2791], ["C", "1a", 0.6083, 0.8713, 0.9265], ["C", "1a", 0.672, 0.2513, 0.0484], ["C", "1a", 0.7152, 0.0154, 0.2216], ["C", "1a", 0.7569, 0.0306, 0.0471], ["H", "1a", 0.0248, 0.0169, 0.8776], ["H", "1a", 0.016, 0.7166, 0.5037], ["H", "1a", 0.0205, 0.1818, 0.591], ["H", "1a", 0.046, 0.7409, 0.3051], ["H", "1a", 0.057, 0.8454, 0.0038], ["H", "1a", 0.1054, 0.1158, 0.0838], ["H", "1a", 0.1147, 0.5081, 0.9645], ["H", "1a", 0.198, 0.6278, 0.7256], ["H", "1a", 0.3065, 0.0334, 0.6064], ["H", "1a", 0.3276, 0.4019, 0.7535], ["H", "1a", 0.4517, 0.5955, 0.0565], ["H", "1a", 0.4388, 0.8629, 0.4403], ["H", "1a", 0.4334, 0.9107, 0.951], ["H", "1a", 0.5928, 0.0626, 0.5758], ["H", "1a", 0.6041, 0.2563, 0.93], ["H", "1a", 0.6429, 0.8807, 0.803], ["H", "1a", 0.6799, 0.8548, 0.2251], ["H", "1a", 0.7796, 0.6044, 0.9029], ["H", "1a", 0.8102, 0.3644, 0.0753], ["H", "1a", 0.8646, 0.0669, 0.2975], ["H", "1a", 0.8507, 0.5613, 0.3453], ["H", "1a", 0.9014, 0.406, 0.5551], ["O", "1a", 0.023, 0.468, 0.8651], ["O", "1a", 0.316, 0.5881, 0.1206], ["O", "1a", 0.6307, 0.6612, 0.9353]], "relaxed_in": "r²SCAN+rVV10", "starting_structure": "a measured one from the Crystallography Open Database"}, "values": {"sites": {"C1": {"Vzz_1e21_V_per_m2": 0.54, "asymmetry": 0.69}, "C2": {"Vzz_1e21_V_per_m2": 0.75, "asymmetry": 0.92}, "C3": {"Vzz_1e21_V_per_m2": -0.67, "asymmetry": 0.18}, "C4": {"Vzz_1e21_V_per_m2": 3.83, "asymmetry": 0.16}, "C5": {"Vzz_1e21_V_per_m2": 1.64, "asymmetry": 0.5}, "C6": {"Vzz_1e21_V_per_m2": 2.08, "asymmetry": 0.42}, "C7": {"Vzz_1e21_V_per_m2": -3.32, "asymmetry": 0.49}, "C8": {"Vzz_1e21_V_per_m2": 1.98, "asymmetry": 0.53}, "C9": {"Vzz_1e21_V_per_m2": 0.56, "asymmetry": 0.59}, "C10": {"Vzz_1e21_V_per_m2": 1.83, "asymmetry": 0.63}, "C11": {"Vzz_1e21_V_per_m2": 2.54, "asymmetry": 0.44}, "C12": {"Vzz_1e21_V_per_m2": 3.83, "asymmetry": 0.19}, "C13": {"Vzz_1e21_V_per_m2": 0.62, "asymmetry": 0.28}, "C14": {"Vzz_1e21_V_per_m2": 0.59, "asymmetry": 0.75}, "C15": {"Vzz_1e21_V_per_m2": 0.45, "asymmetry": 0.45}, "H1": {"Vzz_1e21_V_per_m2": 2.78, "asymmetry": 0.03, "isotope": "2H", "quadrupole_coupling_size_MHz": 0.192, "highest_NQR_line_MHz": 0.146}, "H2": {"Vzz_1e21_V_per_m2": 2.82, "asymmetry": 0.03, "isotope": "2H", "quadrupole_coupling_size_MHz": 0.195, "highest_NQR_line_MHz": 0.147}, "H3": {"Vzz_1e21_V_per_m2": 2.76, "asymmetry": 0.0, "isotope": "2H", "quadrupole_coupling_size_MHz": 0.191, "highest_NQR_line_MHz": 0.143}, "H4": {"Vzz_1e21_V_per_m2": 2.81, "asymmetry": 0.02, "isotope": "2H", "quadrupole_coupling_size_MHz": 0.194, "highest_NQR_line_MHz": 0.147}, "H5": {"Vzz_1e21_V_per_m2": 2.81, "asymmetry": 0.04, "isotope": "2H", "quadrupole_coupling_size_MHz": 0.194, "highest_NQR_line_MHz": 0.148}, "H6": {"Vzz_1e21_V_per_m2": 2.76, "asymmetry": 0.03, "isotope": "2H", "quadrupole_coupling_size_MHz": 0.191, "highest_NQR_line_MHz": 0.144}, "H7": {"Vzz_1e21_V_per_m2": 3.35, "asymmetry": 0.17, "isotope": "2H", "quadrupole_coupling_size_MHz": 0.231, "highest_NQR_line_MHz": 0.183}, "H8": {"Vzz_1e21_V_per_m2": 2.63, "asymmetry": 0.06, "isotope": "2H", "quadrupole_coupling_size_MHz": 0.181, "highest_NQR_line_MHz": 0.139}, "H9": {"Vzz_1e21_V_per_m2": 2.86, "asymmetry": 0.03, "isotope": "2H", "quadrupole_coupling_size_MHz": 0.198, "highest_NQR_line_MHz": 0.15}, "H10": {"Vzz_1e21_V_per_m2": 2.66, "asymmetry": 0.08, "isotope": "2H", "quadrupole_coupling_size_MHz": 0.184, "highest_NQR_line_MHz": 0.142}, "H11": {"Vzz_1e21_V_per_m2": 2.74, "asymmetry": 0.17, "isotope": "2H", "quadrupole_coupling_size_MHz": 0.19, "highest_NQR_line_MHz": 0.15}, "H12": {"Vzz_1e21_V_per_m2": 2.76, "asymmetry": 0.02, "isotope": "2H", "quadrupole_coupling_size_MHz": 0.191, "highest_NQR_line_MHz": 0.144}, "H13": {"Vzz_1e21_V_per_m2": 2.67, "asymmetry": 0.09, "isotope": "2H", "quadrupole_coupling_size_MHz": 0.184, "highest_NQR_line_MHz": 0.142}, "H14": {"Vzz_1e21_V_per_m2": 2.77, "asymmetry": 0.03, "isotope": "2H", "quadrupole_coupling_size_MHz": 0.192, "highest_NQR_line_MHz": 0.145}, "H15": {"Vzz_1e21_V_per_m2": 2.72, "asymmetry": 0.03, "isotope": "2H", "quadrupole_coupling_size_MHz": 0.188, "highest_NQR_line_MHz": 0.142}, "H16": {"Vzz_1e21_V_per_m2": 2.64, "asymmetry": 0.07, "isotope": "2H", "quadrupole_coupling_size_MHz": 0.182, "highest_NQR_line_MHz": 0.14}, "H17": {"Vzz_1e21_V_per_m2": 2.77, "asymmetry": 0.01, "isotope": "2H", "quadrupole_coupling_size_MHz": 0.192, "highest_NQR_line_MHz": 0.144}, "H18": {"Vzz_1e21_V_per_m2": 3.1, "asymmetry": 0.16, "isotope": "2H", "quadrupole_coupling_size_MHz": 0.214, "highest_NQR_line_MHz": 0.169}, "H19": {"Vzz_1e21_V_per_m2": 2.76, "asymmetry": 0.02, "isotope": "2H", "quadrupole_coupling_size_MHz": 0.191, "highest_NQR_line_MHz": 0.144}, "H20": {"Vzz_1e21_V_per_m2": 2.69, "asymmetry": 0.02, "isotope": "2H", "quadrupole_coupling_size_MHz": 0.186, "highest_NQR_line_MHz": 0.14}, "H21": {"Vzz_1e21_V_per_m2": 2.74, "asymmetry": 0.02, "isotope": "2H", "quadrupole_coupling_size_MHz": 0.189, "highest_NQR_line_MHz": 0.143}, "H22": {"Vzz_1e21_V_per_m2": 2.74, "asymmetry": 0.01, "isotope": "2H", "quadrupole_coupling_size_MHz": 0.189, "highest_NQR_line_MHz": 0.143}, "O1": {"Vzz_1e21_V_per_m2": -16.0, "asymmetry": 0.9, "Vzz_axis": "at 88° to the line to its nearest atom, an H", "isotope": "17O", "quadrupole_coupling_size_MHz": 9.9, "highest_NQR_line_MHz": 2.66}, "O2": {"Vzz_1e21_V_per_m2": 14.5, "asymmetry": 0.72, "Vzz_axis": "at 46° to the line to its nearest atom, an H", "isotope": "17O", "quadrupole_coupling_size_MHz": 8.99, "highest_NQR_line_MHz": 2.49}, "O3": {"Vzz_1e21_V_per_m2": -15.9, "asymmetry": 0.92, "Vzz_axis": "at 88° to the line to its nearest atom, an H", "isotope": "17O", "quadrupole_coupling_size_MHz": 9.86, "highest_NQR_line_MHz": 2.64}}}, "ground_state": {"method": "r²SCAN+rVV10", "program": "dft", "energy_above_hull_meV_per_atom": 113, "magnetic_order": "none"}, "notes_on_the_results": {"notes": ["By Löwdin's projections, O1's p orbital along the axis of Vzz holds 1.91 electrons, and the two across it 1.50 each on average; O2's p orbital along the axis of Vzz holds 1.35 electrons, and the two across it 1.76 each on average; O3's p orbital along the axis of Vzz holds 1.92 electrons, and the two across it 1.50 each on average. These counts move charge from anions to cations, so they compare only between sites with like neighbours, and to about 0.03 electron. In our tests such counts followed large changes of a gradient, but not always those of about 10%.", "Where the asymmetry is near 1, Vzz's sign and axis say little.", "The remaining notes are on the crystal's structure and ground state.", "Its volume ends 5% smaller than in the measured structure from which it began. The calculation leaves out thermal and zero-point expansion."]}, "run_times": {"this_property": ["r²SCAN+rVV10 single point with electric field gradients (40 atoms, 120 k-points): 19 s on 16 vCPUs (AMD EPYC).", "r²SCAN+rVV10 single point (40 atoms, 120 k-points): 18 s on 16 vCPUs (AMD EPYC).", "Together these used 9.9 vCPU-minutes."]}}